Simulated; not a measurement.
{"material": "amorphous SiO₂/largely crystalline HfO₂ with an oxide layer of 75% Zr and 25% Sn", "family": "dipole layers between amorphous silica and largely crystalline hafnia", "design": {"dopant": "Zr", "codopant": "Sn", "share": 25}, "added_cations_1e14_per_cm2": {"Sn": 1.81, "Zr": 5.44}, "method": "Learned potentials made this structure. NEP89 quenched the two films, and PET-MAD relaxed them, and then, with every mass set to 25 u, melted the middle of the stack at 5000 K, held it at 3200 K for 4.5 ps, cooled it to 1400 K in 9 ps and then to 100 K, and relaxed it. r²SCAN at 500 eV (PAW, Γ point, dipole correction) then relaxed it for up to 12 steps, towards 0.12 eV/Å. Atoms tagged 0 stayed where the potentials put them, and those tagged 2 moved as one body. The undoped stacks' and crystalline oxides' values were calculated beforehand in the DFT code, with the same PAW files. A threshold shift is the vacuum step of a blank, which is the same stack with a layer of HfO₂, less this stack's.", "check_against_measurements": "This method missed its check: for six elements, differences between mean shifts were 0.32 V off, where 0.25 was allowed and predicting no change gives 0.44. That supports a large change's direction, and not its size. The other quantities are unchecked. No measured shift was compared for Sn. No measured shift was compared for Zr.", "limits": "There is no silicon channel, gate metal or fixed charge, and the layer was put at the interface by hand. The potentials have no explicit long-range electrostatics. PET-MAD's energies favour large dipoles more than r²SCAN's do, so it probably exaggerates differences between layers. The slab's free faces can set its gap. The melt's height is fixed by an assumed volume for each oxide, which the added thickness mostly repeats.", "note": "This is one small glass. Its step scatters from glass to glass by 0.6 to 1.2 V, depending on the layer, so only the mean of many is a prediction. A state's shares are as the DFT code divides it among the atoms, and another division would give other shares.", "zero_of_the_shifts": "The blank only adds HfO₂ to HfO₂, which should shift nothing, yet its vacuum step lies 0.26 ± 0.05 V from that of the stack with no layer, for an unknown cause. So the zero of these shifts is unsure by about that much, and those from the blank were mostly more negative than the measured ones. This layer's mean shift is negative from the blank and positive from the stack with no layer, so the calculation doesn't show which way it moves a threshold.", "threshold_shift_of_all_cells_V": {"mean": -0.15, "standard_error": 0.069, "cells": 124, "mean_from_the_stack_with_no_layer": 0.107}, "r2SCAN": {"vacuum_step_hafnia_less_silica_eV": -0.797, "slab_gap_eV": 3.279, "highest_filled_state_shares": {"Si": 0.0, "O": 0.96, "Hf": 0.04, "Zr": 0.0, "Sn": 0.0}, "lowest_empty_state_shares": {"Si": 0.0, "O": 0.55, "Hf": 0.08, "Zr": 0.06, "Sn": 0.31}, "threshold_shift_V": -0.599, "largest_force_left_eV_per_angstrom": 0.08, "dopants": {"Sn": {"effective_coordination_number": 4.41, "oxygen_bond_angstrom": 1.997, "share_of_its_oxygens_on_Si": 0.0, "share_of_its_oxygens_on_Hf": 0.78}, "Zr": {"effective_coordination_number": 4.89, "oxygen_bond_angstrom": 2.071, "share_of_its_oxygens_on_Si": 0.3, "share_of_its_oxygens_on_Hf": 0.7}}, "Si_O_Si_bridges": 43, "oxygens_on_one_Si": 10, "O_O_bonds": 0}, "structure_from_the_learned_potentials": {"cell_angstrom": [10.5, 10.5, 29.0], "elements": "Si O O Si O O O O O O O O O O Si O O O O Si O Si O Si O O O Si O O Si O Si Si O O O O O Si O O Si Si Si Si Si O O O O O O Si Si O O O Si Si Si Si O O O O O O Si Si O O O O Hf O O Hf Hf O O Hf O O O O O Hf Hf O O Hf Hf O O Hf O O O O O Hf O O O Hf Hf Hf O O Hf O O O Hf O O O O O O O O Hf O Hf Hf Hf Hf O O O O O O O O Hf Hf Hf Hf O O O Zr O O O O Zr O Zr O Zr O O O O O O Zr O O Zr Sn Sn O O", "tags": "100111110011010010000000101011011001100100010100000110010011110011111001221221222221111112221121211121212221121212221122112211212111221212221111111111111111111111111111", "positions_angstrom": [[5.735, 5.186, 9.728], [6.033, 1.217, 6.207], [3.886, 8.082, 8.523], [5.233, 5.503, 11.957], [6.141, 3.238, 20.197], [10.464, 6.076, 16.107], [9.826, 0.37, 9.948], [8.02, 2.728, 11.746], [4.447, 2.524, 7.933], [1.002, 2.716, 5.17], [3.125, 2.265, 12.655], [0.173, 5.362, 9.451], [8.086, 0.843, 7.893], [1.592, 7.95, 9.724], [3.244, 1.565, 8.463], [6.092, 9.52, 7.739], [4.305, 6.136, 13.108], [9.304, 9.105, 7.942], [6.905, 5.936, 5.935], [1.547, 9.244, 5.774], [5.449, 5.414, 8.186], [9.769, 4.477, 8.403], [0.288, 3.91, 7.302], [2.596, 6.413, 5.897], [6.606, 0.579, 11.683], [10.462, 9.365, 5.495], [7.733, 9.413, 10.04], [6.982, 0.121, 6.909], [6.364, 4.871, 12.949], [4.681, 4.443, 10.788], [2.14, 1.703, 5.785], [7.144, 4.434, 9.895], [7.594, 7.73, 15.092], [4.805, 9.402, 8.71], [7.857, 9.764, 5.841], [9.229, 3.264, 9.336], [2.864, 8.266, 12.122], [8.753, 5.523, 7.712], [1.642, 5.239, 5.299], [2.114, 2.38, 11.41], [5.622, 3.816, 6.034], [9.032, 7.354, 5.878], [8.516, 5.862, 6.148], [7.689, 1.355, 12.564], [4.952, 2.414, 6.383], [10.314, 0.176, 11.501], [9.152, 8.893, 6.306], [4.192, 6.049, 5.877], [2.104, 0.169, 5.233], [2.278, 7.878, 5.192], [9.487, 4.816, 5.287], [2.768, 1.983, 9.956], [9.093, 0.497, 12.561], [5.515, 5.344, 6.55], [2.284, 7.912, 8.274], [5.139, 9.549, 10.248], [2.138, 6.531, 7.452], [2.01, 1.713, 7.421], [8.721, 10.206, 8.983], [1.475, 7.999, 11.349], [0.423, 5.135, 11.031], [8.391, 3.767, 10.624], [3.814, 0.082, 8.301], [1.738, 9.137, 7.377], [0.892, 6.501, 11.752], [9.331, 4.812, 11.553], [5.832, 6.486, 10.744], [0.93, 1.305, 11.757], [6.499, 9.588, 11.099], [0.465, 4.179, 5.712], [3.65, 2.209, 5.435], [3.431, 9.914, 19.383], [7.304, 10.139, 23.764], [2.056, 3.128, 23.781], [6.911, 8.296, 19.603], [2.056, 10.132, 23.769], [4.5, 6.625, 23.83], [2.056, 8.441, 19.755], [5.928, 3.128, 22.29], [9.744, 3.132, 23.827], [7.304, 3.135, 23.757], [0.683, 10.133, 22.297], [9.745, 6.635, 23.821], [8.798, 2.194, 19.442], [7.111, 4.408, 15.371], [8.745, 8.068, 19.155], [10.42, 10.347, 15.489], [6.546, 2.373, 15.782], [6.062, 4.856, 18.96], [2.056, 6.635, 23.78], [4.5, 3.122, 23.825], [0.686, 3.134, 22.306], [5.198, 5.289, 14.941], [7.027, 0.076, 17.845], [10.069, 4.882, 22.012], [3.881, 7.031, 17.404], [2.092, 8.38, 21.817], [0.767, 10.12, 20.245], [6.241, 10.123, 20.205], [3.282, 9.034, 16.791], [7.34, 8.382, 21.812], [1.798, 4.915, 19.583], [10.067, 8.384, 22.006], [0.922, 6.705, 20.207], [2.095, 4.885, 21.824], [8.598, 8.383, 23.394], [3.348, 1.375, 23.402], [6.847, 1.482, 19.494], [3.364, 6.986, 19.308], [7.342, 4.89, 21.808], [0.082, 1.232, 19.294], [4.499, 10.125, 23.828], [1.878, 1.133, 18.24], [9.745, 10.133, 23.82], [8.595, 1.383, 23.391], [7.339, 1.383, 21.806], [6.972, 3.016, 17.771], [6.982, 1.882, 13.883], [10.068, 1.386, 22.007], [4.812, 1.376, 22.006], [4.739, 3.326, 14.996], [10.407, 2.75, 17.216], [4.818, 4.879, 22.015], [3.348, 8.375, 23.403], [7.891, 5.413, 18.372], [9.834, 6.918, 17.92], [8.596, 4.882, 23.394], [1.384, 10.071, 16.881], [5.93, 10.128, 22.295], [2.068, 0.968, 15.516], [0.974, 8.225, 17.92], [3.337, 6.245, 15.475], [2.092, 1.387, 21.818], [4.816, 8.376, 22.012], [9.67, 3.43, 14.212], [7.305, 6.634, 23.773], [6.07, 6.529, 20.105], [0.686, 6.633, 22.303], [5.934, 6.629, 22.3], [3.351, 4.876, 23.408], [3.631, 1.581, 14.482], [5.54, 8.253, 18.013], [4.87, 1.452, 18.806], [1.024, 2.969, 20.094], [8.535, 10.127, 16.429], [4.12, 10.212, 13.874], [10.388, 5.039, 18.667], [6.174, 8.592, 12.332], [5.197, 5.466, 17.212], [4.475, 8.417, 13.315], [2.391, 5.413, 17.699], [4.821, 10.176, 17.748], [1.387, 3.869, 11.321], [0.086, 2.07, 15.335], [1.76, 3.394, 15.084], [0.39, 9.172, 11.719], [5.05, 0.996, 16.083], [7.61, 9.326, 14.809], [10.028, 10.451, 17.905], [8.404, 7.786, 16.557], [8.293, 4.751, 13.758], [8.385, 6.679, 14.127], [3.486, 3.673, 19.579], [3.125, 1.753, 19.789], [1.646, 5.144, 15.882], [8.935, 3.74, 18.1], [5.976, 7.277, 15.008], [8.453, 1.563, 15.928]]}, "structure_after_r2SCAN": {"cell_angstrom": [10.5, 10.5, 29.0], "elements": "Si O O Si O O O O O O O O O O Si O O O O Si O Si O Si O O O Si O O Si O Si Si O O O O O Si O O Si Si Si Si Si O O O O O O Si Si O O O Si Si Si Si O O O O O O Si Si O O O O Hf O O Hf Hf O O Hf O O O O O Hf Hf O O Hf Hf O O Hf O O O O O Hf O O O Hf Hf Hf O O Hf O O O Hf O O O O O O O O Hf O Hf Hf Hf Hf O O O O O O O O Hf Hf Hf Hf O O O Zr O O O O Zr O Zr O Zr O O O O O O Zr O O Zr Sn Sn O O", "tags": "100111110011010010000000101011011001100100010100000110010011110011111001221221222221111112221121211121212221121212221122112211212111221212221111111111111111111111111111", "positions_angstrom": [[5.795, 5.186, 9.707], [6.033, 1.217, 6.207], [3.886, 8.082, 8.523], [5.372, 5.603, 11.914], [6.304, 3.364, 20.036], [10.57, 6.125, 15.937], [9.842, 0.381, 9.941], [8.108, 2.76, 11.785], [4.447, 2.524, 7.933], [1.002, 2.716, 5.17], [3.176, 2.359, 12.564], [0.18, 5.401, 9.413], [8.086, 0.843, 7.893], [1.612, 7.972, 9.732], [3.244, 1.565, 8.463], [6.092, 9.52, 7.739], [4.447, 6.238, 13.048], [9.304, 9.105, 7.942], [6.905, 5.936, 5.935], [1.547, 9.244, 5.774], [5.449, 5.414, 8.186], [9.769, 4.477, 8.403], [0.288, 3.91, 7.302], [2.596, 6.413, 5.897], [6.66, 0.645, 11.532], [10.462, 9.365, 5.495], [7.756, 9.387, 10.016], [6.982, 0.121, 6.909], [6.508, 4.962, 12.889], [4.724, 4.545, 10.797], [2.14, 1.703, 5.785], [7.14, 4.319, 9.84], [7.701, 7.874, 14.973], [4.805, 9.402, 8.71], [7.857, 9.764, 5.841], [9.283, 3.259, 9.352], [2.876, 8.299, 12.145], [8.753, 5.523, 7.712], [1.642, 5.239, 5.299], [2.107, 2.429, 11.378], [5.622, 3.816, 6.034], [9.032, 7.354, 5.878], [8.516, 5.862, 6.148], [7.704, 1.359, 12.512], [4.952, 2.414, 6.383], [10.336, 0.205, 11.494], [9.152, 8.893, 6.306], [4.192, 6.049, 5.877], [2.104, 0.169, 5.233], [2.278, 7.878, 5.192], [9.487, 4.816, 5.287], [2.742, 1.997, 9.934], [9.103, 0.502, 12.538], [5.515, 5.344, 6.55], [2.284, 7.912, 8.274], [5.151, 9.549, 10.242], [2.138, 6.531, 7.452], [2.01, 1.713, 7.421], [8.733, 10.211, 8.98], [1.5, 8.03, 11.356], [0.427, 5.185, 10.99], [8.412, 3.765, 10.616], [3.814, 0.082, 8.301], [1.738, 9.137, 7.377], [0.899, 6.533, 11.743], [9.324, 4.88, 11.493], [6.021, 6.509, 10.673], [0.93, 1.356, 11.777], [6.525, 9.61, 11.067], [0.465, 4.179, 5.712], [3.65, 2.209, 5.435], [3.576, 9.993, 19.196], [7.48, 10.263, 23.588], [2.232, 3.252, 23.606], [7.068, 8.392, 19.454], [2.233, 10.256, 23.593], [4.676, 6.749, 23.654], [2.174, 8.559, 19.584], [6.105, 3.252, 22.114], [9.92, 3.256, 23.652], [7.48, 3.259, 23.582], [0.86, 10.257, 22.122], [9.922, 6.759, 23.645], [8.963, 2.32, 19.257], [7.273, 4.455, 15.265], [8.894, 8.176, 18.984], [10.553, 10.442, 15.322], [6.662, 2.433, 15.698], [6.239, 4.96, 18.792], [2.232, 6.759, 23.604], [4.676, 3.247, 23.649], [0.862, 3.258, 22.131], [5.356, 5.383, 14.864], [7.155, 0.293, 17.617], [10.245, 5.006, 21.836], [4.02, 7.161, 17.259], [2.268, 8.504, 21.642], [0.933, 10.252, 20.064], [6.422, 10.236, 20.011], [3.437, 9.141, 16.602], [7.517, 8.506, 21.637], [1.973, 5.05, 19.412], [10.243, 8.508, 21.83], [1.05, 6.83, 20.03], [2.272, 5.009, 21.649], [8.775, 8.507, 23.219], [3.524, 1.499, 23.227], [7.006, 1.613, 19.335], [3.483, 7.07, 19.154], [7.518, 5.014, 21.633], [0.253, 1.37, 19.096], [4.675, 10.249, 23.652], [2.056, 1.239, 18.068], [9.921, 10.257, 23.645], [8.771, 1.507, 23.216], [7.515, 1.507, 21.63], [7.119, 3.154, 17.643], [6.932, 1.809, 13.818], [10.244, 1.51, 21.832], [4.989, 1.5, 21.83], [4.868, 3.448, 14.903], [10.588, 2.816, 17.072], [4.994, 5.003, 21.839], [3.524, 8.499, 23.228], [8.068, 5.538, 18.146], [9.962, 7.005, 17.763], [8.772, 5.006, 23.219], [1.528, 10.173, 16.715], [6.106, 10.253, 22.119], [2.166, 1.087, 15.357], [1.127, 8.318, 17.734], [3.466, 6.406, 15.332], [2.268, 1.512, 21.642], [4.992, 8.5, 21.836], [9.84, 3.584, 14.084], [7.482, 6.758, 23.598], [6.241, 6.624, 19.931], [0.863, 6.757, 22.127], [6.111, 6.753, 22.124], [3.527, 5.0, 23.232], [3.746, 1.725, 14.383], [5.7, 8.38, 17.862], [5.027, 1.57, 18.677], [1.216, 3.083, 19.918], [8.693, 10.249, 16.278], [4.206, 10.336, 13.762], [10.545, 5.129, 18.515], [6.212, 8.653, 12.327], [5.337, 5.583, 17.068], [4.507, 8.506, 13.336], [2.527, 5.524, 17.514], [4.96, 10.292, 17.609], [1.371, 3.907, 11.28], [0.228, 2.17, 15.159], [1.925, 3.498, 14.944], [0.421, 9.209, 11.715], [5.098, 1.125, 15.982], [7.697, 9.469, 14.696], [10.189, 10.551, 17.746], [8.561, 7.927, 16.406], [8.453, 4.91, 13.691], [8.488, 6.85, 13.982], [3.665, 3.81, 19.39], [3.284, 1.897, 19.624], [1.791, 5.262, 15.703], [9.109, 3.85, 17.897], [6.099, 7.393, 14.955], [8.621, 1.705, 15.75]]}, "run_times": ["melt and quench of 2 cells with the learned potential PET-MAD, 64 runs (168 atoms): 4,384 to 7,392 s each on 4 vCPUs (AMD EPYC).", "r²SCAN relaxation, 128 runs (168 atoms): 112 to 1,447 s each on 16 vCPUs (AMD EPYC, Intel Xeon).", "HSE06 single point, 4 runs (168 atoms): 461 to 690 s each on 16 vCPUs (AMD EPYC, Intel Xeon)."]}